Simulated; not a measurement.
{"step": "H in the O vacancy → the vacancy + H on a nearby anion, in a cell of charge +1, on a path that also includes another move of the atoms", "site": "a vacancy of O", "place": "1.1 Å into the amorphous Al₂O₃ from interface 1, the upper cation-terminated (001) face of InP under Al₂O₃", "stack": "Al₂O₃ on In-terminated InP(001)", "model": "The clean cell has 262 atoms and is 11.8 × 11.8 Å in the plane. It repeats 19 Å of InP and 13 Å of amorphous Al₂O₃, with no vacuum. The cell is a periodic stack of 19 Å of InP(001), at its own r²SCAN lattice in the plane, and 13 Å of amorphous Al₂O₃, of about 3.2 g/cm³. The channel's two faces have 34 In–O and 2 In–H bonds. The film has just enough oxygen to close every shell. The learned potentials NEP89 and PET-MAD melted the film and cooled it over about 140 ps, with restraints that kept the faces' chosen bonds, the layers and a small dipole, and kept it from crystallising. It was chosen from several such quenches for a clean gap and a weak field in the channel, in r²SCAN, as Al₂O₃ on cation-terminated In₀.₅Ga₀.₅As(001), whose elements were then changed. r²SCAN made and undid 12 defects in it, to let it settle, and relaxed its atoms and its period. A real interface has many local structures, and this is only one model. The disorder of so small a cell leaves a built-in field of about 0.5 V/nm in the film, in HSE06, which shifts its levels with depth.", "method": "Plane-wave PAW DFT in our DFT code, with waves that fade out about a cutoff of 510 eV and end at 561, the one k-point (¼, ¼, ¼) and 0.01 eV of Gaussian smearing. A model of springs sketched routes for this step, with its possible partners and the sides from which they meet. A learned potential followed those, and proposed 4 routes. The meta-GGA r²SCAN took a single point at each one's top, and relaxed the ends of the lowest 3, with all atoms free in a fixed lattice. It ran a climbing-image nudged elastic band of five inner images on 1 of them. The screened hybrid HSE06 then relaxed that route's ends and band again. The values in the double range-separated hybrid HISS are single points on HSE06's structures. A charge's periodic images are removed by this study's own solution of Komsa and Pasquarello's model for layered dielectrics. A band edge is the bulk's in the same functional, lined up by the potential in its layer. Every functional's start, top and end were solved with a search for lower electronic states. This is one step at one site of one model, and another mechanism can be lower. The energies have no vibrations, tunnelling or temperature.", "known_errors": "Against 10 measured activation energies of H₂'s reaction with dangling bonds and of the H's loss, with zero-point terms, HSE06 was 0.35 eV off on average (16% of their size). That missed our marks, but beat predicting no change between like cases. The others' mean misses were: HISS 0.36 eV (17%), r²SCAN 0.39 eV (18%). At the Si and Ge of a channel, its barriers counted from H₂ in the gas were on average 0.33 eV too low (21%), and its energies to free an H atom 0.48 eV too high (18%). Some of the measured barriers count from H₂ dissolved in the oxide, which could move that first error by 0.1 eV (6%) either way. Those are all in Si, SiGe, SiC or SiO₂, and no other material's, passivant's or step's energy was checked. In 162 cases drawn at random, a wider search from another seed found a top over 0.1 eV lower in r²SCAN for 11, by up to 1.05 eV (65% of its barrier). In 124 cases, VASP's r²SCAN barrier on the same structures differed by 0.01 eV on average (0.9%).", "notes": ["In r²SCAN the end lies under 0.03 eV below the top, and so is hardly a minimum.", "In r²SCAN another route's end, with the products placed otherwise, lies 0.75 eV under this one's, so the barrier from there is that much higher.", "The two paths differ in whether Al177–O235, Al143–O184, Al180–O238 and In99–O184 change, so some of the functionals' spread may come from that.", "HSE06's end relaxed to another structure than r²SCAN's, with an atom over 0.7 Å away, so their reaction energies and the barriers from there can't be compared."], "conventions": "The reaction energy is the end's less the start's. Each is this route's own local minimum, with the reactants or the products side by side, and their lowest form can lie well under it. Atoms keep their numbers in the clean stack, but for added ones and the site's own H, which follow those, and z runs across the layers. Each near atom is given in one periodic image, so a bond may cross the cell's edge. An IAO charge is an atom's charge in our DFT code's intrinsic atomic orbitals. This thin cell's gap is wider than the bulk's, so it can hold a carrier on atoms that it would leave in a thick layer.", "bonds_in_HSE06": {"broken": ["In101–H263", "Al177–O235", "O209–Al233"], "formed": ["Al177–O209", "O235–H263"]}, "reaction_energy_eV": {"HSE06": 0.48, "HISS": 0.56, "r²SCAN": 1.36}, "paths": {"HSE06": {"distance_along_it_angstrom": [0.0, 0.49, 1.28, 1.78, 2.54, 3.22, 3.96], "uncorrected_energy_eV": [0.0, 0.04, 0.73, 0.6, 0.8, 0.55, 0.5], "lengths_angstrom": {"In101–H263": [1.73, 1.72, 1.9, 2.24, 2.28, 2.35, 2.42], "Al177–O209": [3.14, 3.14, 3.07, 2.98, 2.32, 1.88, 1.86], "Al177–O235": [1.76, 1.76, 1.84, 1.96, 2.3, 2.92, 3.17], "Al180–H263": [2.99, 2.92, 2.51, 2.25, 2.23, 2.25, 2.27], "O209–Al233": [2.22, 2.21, 2.22, 2.24, 2.53, 2.69, 2.7], "O235–H263": [2.54, 2.29, 1.41, 1.02, 1.0, 0.98, 0.98]}}, "r²SCAN": {"distance_along_it_angstrom": [0.0, 1.37, 2.71, 3.63, 4.77, 6.18, 6.57], "uncorrected_energy_eV": [0.0, 0.74, 0.8, 0.7, 0.96, 1.37, 1.37], "lengths_angstrom": {"In99–O184": [2.99, 3.02, 2.95, 2.97, 2.68, 2.34, 2.32], "In101–H263": [1.74, 2.09, 2.31, 2.45, 2.88, 3.22, 3.23], "Al143–O184": [1.95, 1.93, 1.99, 1.98, 2.23, 2.74, 2.78], "Al177–O209": [3.16, 3.04, 1.93, 1.86, 1.86, 1.9, 1.97], "Al180–O238": [1.91, 1.87, 1.88, 1.86, 1.91, 2.92, 3.06], "Al180–H263": [3.0, 2.35, 2.24, 2.28, 2.31, 2.29, 2.3], "O209–Al233": [2.21, 2.22, 2.65, 2.69, 2.74, 2.77, 2.75], "O235–H263": [2.57, 1.11, 0.99, 0.98, 0.96, 0.97, 0.97]}}}, "hydrogen's_vibrations_in_r²SCAN": {"moving_atoms_with_all_others_held": ["H263"], "harmonic_modes_per_cm": {"start": [490, 555, 1707], "top": [296, 876, 3609], "end": [263, 972, 3570]}, "note": "The top's unstable mode needs atoms that are held here, so it isn't among these, and the top's zero-point term keeps a mode too many.", "zero_point_energy_to_add_eV": {"barrier": {"H": 0.126, "D": 0.089}, "reverse_barrier": {"H": -0.001, "D": -0.001}, "reaction_energy": {"H": 0.127, "D": 0.09}}}, "electrons_in_HSE06": {"gap of InP, eV": 1.32, "start": {"iao_charges": {"H263": -0.15, "Al180": 1.36, "Al210": 1.32, "In101": 0.62, "O235": -0.93}}, "top": {"iao_charges": {"H263": 0.31, "Al180": 1.39, "Al210": 1.31, "In101": 0.25, "O235": -0.81}, "localised orbitals over the valence edge of InP": [{"eV": 0.31, "spin": "both", "filling": 1.0, "largest_shares": {"In101": 0.25, "H263": 0.15, "P90": 0.1, "P95": 0.1}}]}, "end": {"iao_charges": {"H263": 0.33, "Al180": 1.36, "Al210": 1.31, "In101": 0.25, "O235": -0.85}, "localised orbitals over the valence edge of InP": [{"eV": 0.31, "spin": "both", "filling": 1.0, "largest_shares": {"In101": 0.27, "H263": 0.12, "P95": 0.12, "P90": 0.1}}]}}, "ends_in_HSE06": {"start": [{"atom": "H263", "bonds_angstrom": {"In101": 1.731}}, {"atom": "Al180", "bonds_angstrom": {"O235": 1.712, "O112": 1.769, "O211": 1.797, "O238": 1.91}, "bond_angles_degrees": [82.0, 83.5, 110.7, 119.3, 120.7, 126.2]}, {"atom": "Al210", "bonds_angstrom": {"O217": 1.815, "O176": 1.817, "O110": 1.837, "O167": 1.872, "O134": 1.952}}, {"atom": "In101", "bonds_angstrom": {"H263": 1.731, "O108": 2.137, "P95": 2.569, "P90": 2.653}, "bond_angles_degrees": [94.1, 99.3, 102.6, 108.1, 124.1, 131.0]}, {"atom": "O235", "bonds_angstrom": {"Al180": 1.712, "Al177": 1.763}, "bond_angles_degrees": [168.0]}], "end": [{"atom": "H263", "bonds_angstrom": {"O235": 0.975}}, {"atom": "Al180", "bonds_angstrom": {"O235": 1.709, "O112": 1.734, "O211": 1.759, "O238": 1.857}, "bond_angles_degrees": [86.7, 87.0, 111.2, 113.3, 118.5, 125.9]}, {"atom": "Al210", "bonds_angstrom": {"O176": 1.818, "O110": 1.827, "O217": 1.837, "O167": 1.879, "O134": 1.938}}, {"atom": "In101", "bonds_angstrom": {"O108": 2.252, "P95": 2.741, "P90": 2.865}, "bond_angles_degrees": [82.1, 104.0, 110.2]}, {"atom": "O235", "bonds_angstrom": {"H263": 0.975, "Al180": 1.709}, "bond_angles_degrees": [112.9]}]}, "near_atoms_in_HSE06_angstrom": {"start": {"H263": [-0.1, 1.43, -0.32], "O235": [-0.2, -1.0, 0.42], "Al180": [-1.81, -0.7, 0.91], "In101": [1.0, 1.75, -1.61], "Al177": [1.52, -1.36, 0.28], "O112": [-3.07, -0.5, -0.32], "O149": [1.86, 1.4, 2.32], "O106": [1.85, -2.45, -1.1], "O211": [-2.33, 0.04, 2.47], "O173": [1.78, -2.4, 1.72], "O217": [-1.13, 2.36, 2.36], "In100": [-2.58, -1.47, -2.15], "O167": [0.84, 3.53, 1.34], "O108": [2.56, 2.83, -0.63], "O238": [-2.95, -2.13, 1.47], "Al210": [-1.02, 3.74, 1.19], "Al170": [0.77, -3.87, 1.86], "O209": [4.07, -0.85, 2.05], "Al245": [-2.57, 1.67, 3.17], "O257": [-0.87, -3.64, 2.52], "O110": [-1.05, 4.54, -0.47], "Al234": [-2.29, -3.76, 1.51], "Al143": [-4.39, -1.86, 0.16], "Al196": [-3.36, -1.29, 3.11], "Al233": [3.5, 0.92, 3.27], "O107": [-3.83, 3.3, -0.87], "In98": [-2.32, 4.15, -2.08], "O134": [-2.85, 4.26, 1.59]}, "top, those over 0.1 Å from the start": {"H263": [0.0, 0.0, 0.0], "O235": [-0.14, -0.82, 0.55], "In101": [0.89, 1.61, -1.35], "Al177": [2.08, -1.4, 0.38], "O106": [2.06, -2.47, -1.02], "O209": [3.88, -1.03, 1.79]}, "end, those over 0.1 Å from the start": {"H263": [-0.07, -0.35, -0.02], "O235": [-0.55, -1.09, 0.4], "Al180": [-2.11, -0.65, 0.93], "In101": [0.96, 1.44, -1.27], "Al177": [2.59, -1.57, 0.38], "O112": [-3.26, -0.5, -0.36], "O106": [2.37, -2.61, -1.01], "O211": [-2.5, 0.07, 2.49], "O238": [-3.07, -2.13, 1.49], "O209": [3.83, -1.11, 1.69], "Al196": [-3.48, -1.31, 3.15], "Al233": [3.45, 1.01, 3.31]}}, "run_times": ["r²SCAN relaxation in our DFT code (262 atoms): 101 s on 16 vCPUs (AMD EPYC).", "r²SCAN single point with a search for lower states in our DFT code, 4 runs (262 atoms): 168 to 264 s each on 16 vCPUs (AMD EPYC).", "sketches of the reaction's routes from a model of springs: 4 s on 2 vCPUs (AMD EPYC).", "searches for saddles and their ends with a learned potential, and not DFT (262 atoms): 46 s on one shared H100.", "r²SCAN single point in our DFT code, 4 runs (262 atoms): 68 to 96 s each on 16 vCPUs (AMD EPYC, Intel Xeon).", "r²SCAN relaxation of a reaction's end in our DFT code, 6 runs (262 atoms): 126 to 213 s each on 16 vCPUs (AMD EPYC, Intel Xeon).", "r²SCAN elastic band in our DFT code (262 atoms): 1,031 s on 32 vCPUs (AMD EPYC).", "HSE06 relaxation in our DFT code (262 atoms): 233 s on 32 vCPUs (AMD EPYC).", "HSE06 single point with a search for lower states in our DFT code (262 atoms): 54 s on one H200.", "HSE06 relaxation of a reaction's end in our DFT code, 2 runs (262 atoms): 251 to 1,071 s each on 32 vCPUs (AMD EPYC, AMD EPYC 9755).", "HSE06 elastic band in our DFT code (262 atoms): 3,297 s on 32 vCPUs (AMD EPYC).", "HSE06 single point with a search for lower states in our DFT code, 3 runs (262 atoms): 866 to 1,479 s each on 32 vCPUs (AMD EPYC, Intel Xeon).", "HISS single point with a search for lower states in our DFT code, 3 runs (262 atoms): 875 to 2,586 s each on 32 vCPUs (AMD EPYC, Intel Xeon).", "HISS single point with a search for lower states in our DFT code (262 atoms): 61 s on one H200.", "r²SCAN displacements of hydrogen in our DFT code, 3 runs (262 atoms): 254 to 700 s each on 16 vCPUs (AMD EPYC, Intel Xeon)."]}